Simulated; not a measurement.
{"formula": "Pb2SiS4", "space_group": "P2_1/c", "property": "band gap under pressure", "method": {"name": "r²SCAN, from cells of slightly less and more volume with the shape and atoms relaxed, at 0 K", "program": "dft", "known_error": "In our tests of r²SCAN on nine mostly stiff crystals without moments, the gap's dE/d ln V was on average 1.0 eV from the measured one and its dE/dP 7 meV per GPa, though a soft crystal's error per GPa can be many times that."}, "notes": ["The slopes leave out spin–orbit coupling, which can change them.", "The remaining notes are on the crystal's structure and ground state.", "The gap in r²SCAN is typically 20 to 30% too narrow, by our tests.", "With spin–orbit coupling a gap in r²SCAN is usually too narrow, so it needn't be nearer the real one than the gap without."], "caution": "The crystal's structure or ground state is in some doubt; see the notes after the results.", "values": {"gap_slope_with_pressure_meV_per_GPa": -130, "gap_slope_with_log_volume_eV": 2.46, "least_direct_gap_slope_with_log_volume_eV": 2.4, "hydrostatic_bulk_modulus_GPa": 18.9}, "structure": {"cell": {"a": 6.637, "b": 6.823, "c": 16.862, "beta": 108.56}, "sites": [["Pb", "4e", 0.2436, 0.2949, 0.0215], ["Pb", "4e", 0.2641, 0.1739, 0.7897], ["Si", "4e", 0.2103, 0.7419, 0.3977], ["S", "4e", -0.0056, 0.489, 0.1396], ["S", "4e", -0.0153, 0.5099, 0.6243], ["S", "4e", 0.3807, 0.7221, 0.0273], ["S", "4e", 0.42, 0.7161, 0.3251]], "relaxed_in": "r²SCAN", "starting_structure": "a measured one from the Crystallography Open Database"}, "ground_state": {"method": "r²SCAN", "program": "dft", "energy_above_hull_meV_per_atom": 5, "band_gap_eV": 2.53, "band_gap_with_spin_orbit_eV": 2.07, "magnetic_order": "none"}, "notes_on_the_results": {"notes": ["With 2% less and more volume (steps of 0.02 in ln V), and the shape and atoms relaxed, the pressure changes by +0.40 and −0.35 GPa, which is a bulk modulus of 18.9 GPa. Each 1% of volume changes a by 0.42%, b by 0.40% and c by 0.21%, and the angles too.", "The r²SCAN gap changes by −49 meV when squeezed and by +49 meV when stretched, so dE/d ln V is 2.46 eV and dE/dP is −130.2 meV per GPa.", "The least direct gap changes by −48 meV when squeezed and by +48 meV when stretched, so its dE/d ln V is 2.40 eV and its dE/dP is −127.3 meV per GPa.", "The remaining notes are on the crystal's structure and ground state.", "Its volume ends 6% larger than in the measured structure from which it began, which is beyond the usual error.", "The crystal lies 5 meV per atom above another structure of this formula, one built by analogy with a form of Pb₂SiSe₄, in space group P2_1/c too but with its atoms arranged differently."]}, "run_times": {"this_property": ["r²SCAN relaxation in a fixed cell, 7 runs (28 atoms, 60 k-points): from 24 s (3 steps) to 94 s (6 steps) on 16 vCPUs, summing to 5.8 min.", "r²SCAN single point with band energies, 3 runs (28 atoms, 18 k-points, bands at 27 k-points): 12 to 13 s each on 16 vCPUs (AMD EPYC), summing to 37 s.", "Together these used 1.7 vCPU-hours."]}}